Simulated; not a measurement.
{"formula": "BaCu6Te6Se", "space_group": "P2", "property": "plasma frequency and Fermi velocity", "method": {"name": "r²SCAN", "program": "The DFT code and BoltzTraP2 26.3.1", "known_error": "In our tests on 28 metals, its plasma frequencies missed the measured ones by 13% in the median and were mostly too high, most of all in the magnets Fe and FeSn, at 1.7 and 2.6 times the measured."}, "notes": ["BoltzTraP2 interpolated the bands from 9504 irreducible k-points. The sums over the Fermi surface are at 300 K, without spin–orbit coupling. The plasma frequency is Drude's, unscreened. All electrons are taken to have one mean free path λ, which isn't calculated. Correlations that make electrons heavier are left out.", "The remaining notes are on the crystal's structure and ground state.", "r²SCAN puts Cu's and Ag's filled d levels too high, so such a compound's gap is typically 0.6 to 1.1 eV too narrow, and can close."], "caution": "Some of these results are doubtful; see the notes after them.", "structure": {"cell": {"a": 6.948, "b": 6.969, "c": 7.043, "beta": 91.28}, "sites": [["Ba", "1a", 0, 0, 0], ["Cu", "2e", 0.2899, 0.309, 0.6973], ["Cu", "2e", 0.2947, 0.6999, 0.7098], ["Cu", "2e", 0.3144, 0.3052, 0.3118], ["Te", "1c", 0.5, 0.206, 0], ["Te", "1c", 0.5, 0.8009, 0], ["Te", "2e", 0.0104, 0.4987, 0.202], ["Te", "2e", 0.2043, 1.001, 0.5064], ["Se", "1d", 0.5, 0.523, 0.5]], "relaxed_in": "r²SCAN", "starting_structure": "a calculated one from the Materials Project"}, "values": {"plasma_frequency_eV": 0.4, "rms_fermi_velocity_1e5_m_per_s": 2.7, "resistivity_times_mean_free_path_1e-16_ohm_m2": 899, "lowest_plasma_frequency_eV": 0.28, "highest_plasma_frequency_eV": 0.48, "resistivity_times_mean_free_path_along_best_axis_1e-16_ohm_m2": 633, "resistivity_times_mean_free_path_along_worst_axis_1e-16_ohm_m2": null}, "ground_state": {"method": "r²SCAN", "program": "dft", "energy_above_hull_meV_per_atom": 39, "magnetic_order": "none"}, "notes_on_the_results": {"notes": ["The plasma frequency is 0.48 eV at 21° from a, 0.40 at 21° from the normal to the ab plane and 0.28 along b, with a root mean square of 0.40. On their own k-mesh, these sums have 0.020 states per eV and atom at the Fermi level.", "The resistivity times λ is 633 × 10⁻¹⁶ Ω m² at 16° from [10−1], 867 at 15° from [101] and 1700 along b, with a harmonic mean of 899. A product of over 999 isn't given as a value, since it is only rough, and the k-mesh's noise can make it far too low.", "In this method it has few carriers, whose number rests on a slight overlap of the bands, so these figures are only rough."]}, "run_times": {"this_property": ["r²SCAN single point with band energies, 25 runs (14 atoms, 128 k-points): from 40 s (bands at 73 k-points) to 3.0 min (bands at 864 k-points) on 16 vCPUs, summing to 42 min.", "BoltzTraP2, band interpolation and Boltzmann transport, 4 runs (14 atoms, 5 bands): from 2 s (73 irreducible k-points) to 8 s (1,281 irreducible k-points) on 4 vCPUs (Intel Xeon), summing to 14 s.", "BoltzTraP2, band interpolation and Boltzmann transport, 2 runs (14 atoms, 5 bands): 40 s (3,439 irreducible k-points) and 3.6 min (9,504 irreducible k-points) on 32 vCPUs.", "Together these used 13 vCPU-hours."]}}